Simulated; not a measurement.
{"formula": "Pd2RuTe6", "space_group": "Pnnm", "property": "electric field gradients and quadrupole couplings", "method": {"name": "r²SCAN+rVV10", "program": "our DFT code", "known_error": "In our tests on 74 crystals, 83 quadrupole couplings of various elements lay typically 10% from the measured ones, and within 25% four times in five, though small ones can be far off."}, "notes": ["The gradients are for atoms at rest. Vzz is the tensor's principal value of largest size. A coupling is the size of eQVzz/h, for the isotope's tabulated quadrupole moment Q (Stone, IAEA, INDC(NDS)-0833, 2021). A site's number counts its element's sites in the structure's order.", "Spin–orbit coupling is left out, which can move the gradients at and beside Te. In our tests it moved some heavy elements' by next to nothing, and Bi's in Bi₂Se₃ by over half.", "The gradient at Pd is what is left of large parts that cancel. In our repeats of gradients over 0.3 × 10²¹ V/m² that passed our other checks, our DFT code's and VASP's sizes differed by over a quarter at 3 of 36 sites of Pd and 12 of 55 of Pt."], "caution": "Some of these results are doubtful; see the notes after them.", "structure": {"cell": {"a": 5.263, "b": 7.003, "c": 11.865}, "sites": [["Pd", "4e", 0, 0, 0.1742], ["Ru", "2c", 0, 0.5, 0], ["Te", "4g", 0.2696, 0.1807, 0], ["Te", "8h", 0.2281, 0.1822, 0.3477]], "relaxed_in": "r²SCAN+rVV10", "starting_structure": "a calculated one from the Alexandria database"}, "values": {"sites": {"Pd": {"Vzz_1e21_V_per_m2": -0.9, "asymmetry": 0.36, "Vzz_axis": "at 79° to its shortest bond (to Te)", "isotope": "105Pd", "quadrupole_coupling_size_MHz": 14.3, "highest_NQR_line_MHz": 4.2}, "Ru": {"Vzz_1e21_V_per_m2": -4.0, "asymmetry": 0.1, "isotope": "101Ru", "quadrupole_coupling_size_MHz": 44.4, "highest_NQR_line_MHz": 13.3}, "Te1": {"Vzz_1e21_V_per_m2": -37.5, "asymmetry": 0.32}, "Te2": {"Vzz_1e21_V_per_m2": -15.6, "asymmetry": 0.87}}}, "ground_state": {"method": "r²SCAN+rVV10", "program": "our DFT code", "energy_above_hull_meV_per_atom": 79, "magnetic_order": "none"}, "notes_on_the_results": {"notes": ["At Pd, a coarser mesh of k-points changes the gradient by 5%.", "By Löwdin's projections, Pd's d orbitals hold 9.22 electrons, and dxy + dx²−y² − (dxz + dyz)/2 − dz² is −0.07, with z along the axis of Vzz. These counts move charge from anions to cations, so they compare only between sites with like neighbours, and to about 0.03 electron. A positive imbalance makes Vzz more positive, but uneven p orbitals, which aren't counted, often outweigh it.", "At Ru, Te1 and Te2, a coarser mesh of k-points may change the gradient by up to a quarter, or by 0.04 × 10²¹ V/m² where it is small.", "Where the asymmetry is near 1, Vzz's sign and axis say little."]}, "run_times": {"this_property": ["Our DFT code, r²SCAN+rVV10 single point with electric field gradients, 2 runs (18 atoms): 41 s (210 k-points) and 47 s (432 k-points) on 16 vCPUs (Intel Xeon).", "Our DFT code, r²SCAN+rVV10 single point (18 atoms, 210 k-points): 35 s on 16 vCPUs (Intel Xeon).", "Together these used 33 vCPU-minutes."]}}